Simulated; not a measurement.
{"title": "Selective deposition: Hf(OiPr)₄ [tetraisopropoxohafnium] on a layer of the inhibitor SiMe₂(NMe₂)₂ [bis(dimethylamino)dimethylsilane] on amorphous SiO₂ with 4.1 OH per nm²", "layer": {"each_molecule_binds_by": "SiMe₂(NMe₂)₂ + H* → SiC₄H₁₂N* + C₂H₇N", "molecules_in_the_full_cell": 3, "molecules_per_nm2": 2.1, "note": "The layer is taken as given here, whether or not it would form and last at a process's temperature."}, "notation": "A star marks what is bound to the surface, and an inhibitor's group is written as its formula in square brackets.", "series": [{"series": "Selective deposition: Hf(OiPr)₄ [tetraisopropoxohafnium] on a layer of SiMe₂(NMe₂)₂ [bis(dimethylamino)dimethylsilane] on each surface", "what_changes": "the surface"}, {"series": "Selective deposition: each precursor on a layer of SiMe₂(NMe₂)₂ [bis(dimethylamino)dimethylsilane] on amorphous SiO₂ with 4.1 OH per nm²", "what_changes": "the precursor"}, {"series": "Selective deposition: Hf(OiPr)₄ [tetraisopropoxohafnium] on a layer of each inhibitor on amorphous SiO₂ with 4.1 OH per nm²", "what_changes": "the inhibitor"}], "method": {"slab": "The slab was cut from a glass that the learned potential PET-MAD-S 1.6 quenched from the melt, and that r²SCAN+rVV10 relaxed to zero stress. Its lower part is held, and the cut bonds there are capped with H or OH. That potential chose which silanols to condense, and annealed the top, and r²SCAN+rVV10 then chose among several forms. Learned potentials proposed the layer's packing. For this record DFT relaxed all but the 34 held atoms of the slab's 152 (Si₃₂C₁₂H₄₅N₃O₆₀), in a periodic cell of 12.05 by 12.04 Å at 91° (1.45 nm²) that is 32.5 Å high. Those atoms and that height are the full layer's.", "dft": "Plane-wave PAW DFT, with a cutoff of 540 eV (around which the plane waves fade out), the Γ point alone, Gaussian smearing of 0.01 eV and a dipole correction. Each gas is one molecule in a box, at the same cutoff. Structures were converged on r²SCAN+rVV10's own forces, to 0.05 eV/Å, or at worst 0.1, unless a doubt says otherwise, by our optimiser, in which a learned potential only chooses the next point. Each energy is then a single point with a search for lower electronic states, magnetic ones included. The values in HSE06-D3(BJ), optB88-vdW, rev-vdW-DF2 and ωB97M-V are such single points on r²SCAN+rVV10's structures, and not those methods' own minima or saddles.", "search": "The structures were proposed by the potential PET-MAD (PET-MAD-S 1.6, learned from r²SCAN without spin), with D3(BJ) added. For binding, the whole precursor was dropped on the layer from up to 30 starts, and the lowest were briefly annealed with the layer. A reaction's own start counts as bound too, unless the potential's way in to it has a hump that would hinder it. A lower start behind such a hump is noted, or listed as a reaction if it binds by over 1.8 eV. Each search's energies count from the lowest, in DFT, of a few forms of the layer alone, among them any lower one that it had itself made. These reactions were searched, unless a note says otherwise: the sort that is fastest on the clean face and up to two others, at the roomiest places that the layer leaves, and the likeliest of a few sorts of attack on the inhibitor. For each, the precursor was lowered into the layer from up to 30 starts, held with its bonds half made, and annealed. The lowest structures were climbed to saddles, or scanned along those bonds. Where the top was low, the precursor was also drawn back out by stages, to look for a higher point on its way in. DFT then converged the best path's top and its products, but didn't follow the path between them. A saddle has a negative curvature in DFT along the reacting bonds, and may have soft unstable motions besides. Where none was reached, the top is a structure that springs held, without the springs' energy, which can lie above or below the true saddle. Where the way in has a top too, the values are for the one whose free energy at 500 K is estimated to be higher, and each rate takes whichever is higher by its own method and temperature. A second learned potential also annealed some of the best structures, and its structure is used where DFT found that clearly lower. A lower pose or path, or another reaction altogether, may exist.", "states": "All of these are r²SCAN+rVV10's, unless a key names another method. An atom's number is its place in the cell, and a bonded neighbour is any atom within about 1.3 times the sum of the covalent radii, which at a saddle can be a mere contact. Energies count from the surface before the step, with any arriving gas far away. A slab's gap and edges are those of the whole thin slab at its k-points, surface states and underside included, so they aren't the material's own. The dipole is the whole cell's, and is positive where its positive end is on top. The room above a site is the mean distance to the inhibitors' nearest heavy atom from points 1.5, 3 and 4.5 Å above it, each counted up to 6 Å. Positions are those of the precursor and the atoms that hold it, with the vacuum along +z.", "rates": "Rates are by transition-state theory, from each named method's energies on r²SCAN+rVV10's structures, with a value for each temperature. The spread is the range of the methods' logarithms. rev-vdW-DF2 and optB88-vdW are close kin, so their agreement shows little. Gases are ideal, with their translation, rigid rotation, symmetry number and spin. Calculated vibrations are r²SCAN+rVV10's harmonic ones, of the whole molecule and of the surface's light atoms that it engages. A small imaginary one counts as real, and any under 50 cm⁻¹ is raised to that. Estimated vibrations come from a rule of ours, which turns a gas's rigid motions into soft vibrations and is fitted to calculated ones, so their prefactors are only typical ones. On 919 calculated states, most of them outside that fit, it misses the free energy's thermal part by 12% on average (about 13-fold in a rate at 280 °C), and by far more with bulky ligands, so it's shifted to match a like calculated state where there is one. For a bulky precursor that is bonded or reacting on an insulator's layer, that shift instead comes from fits of ours to how tightly its structure is held, made on about 4,000 calculated states. With each face left out in turn, they miss those states' thermal part by 5% on average (about threefold in a rate at 250 °C). They're less sure in the most crowded states, and at a top that is no saddle. Every site is taken to cover 0.2 nm², to match the calculated one, to ignore its neighbours and to trap each molecule that strikes it while it's empty. Desorption follows from that by detailed balance. “At once” marks a constant over kT/h, about 10¹³ s⁻¹, where this theory fails and no spread is given. A reaction's rate is how fast an unreacted site is converted for good, if that were its only reaction. A product can fall back until its by-product leaves, or until a further step uses it up, which is assumed to take a second. Only the time that a site spends unreacted is counted, so a rate can exceed that step's. The rate includes the wait for a molecule, so it can't exceed the collisions, and methods that all reach that limit may still differ on the barrier. Tunnelling, other conformers and a weakly bound molecule's free gliding are left out, so the spread isn't the whole error. These are single steps on an ideal face, and not rates of growth."}, "known_errors": ["This method's transition states missed our check against measurements: r²SCAN+rVV10 put 18 of 19, mostly of small molecules on silicon and metals, lower against the gas than experiments do, and was off by 0.38 eV on average (76% of their mean size, or 3.7 decades in a rate at 250 °C), and rev-vdW-DF2 by 0.30 eV (59%). A second check judged r²SCAN+rVV10's mean errors by pass marks that we fixed beforehand. Its measurements are mostly of small molecules, and its desorptions mostly of weakly bound ones, near 200 K. The 55 free-energy barriers to desorption from metals were 22% off, mostly too high, which passes, but is no better than guessing one value for all (rev-vdW-DF2 was 30% off, mostly too low, and misses). Without Au and Ag r²SCAN+rVV10's error is 32%, which would miss. The 31 on bare oxides and graphite were 18% off, which passes (rev-vdW-DF2 was 29% off, and misses). The 20 prefactors of desorption were 1.5 decades off, mostly too high, which only just passes, but is no better than guessing one value for all. The 16 free-energy barriers to a first reaction on metals were 26% off, mostly too low, which misses (rev-vdW-DF2 was 26% off, mostly too low, and misses). The 14 free-energy barriers to a layer's decomposition on metals were 51% off, mostly too high, which misses, and is no better than guessing one value for all (rev-vdW-DF2 was 50% off, and misses). The worst was four times too high, in a perfect layer that left its fragments no free site, and 3 more layers gave no value. The 10 chances that a precursor reacts at a collision were 4.2 decades off, too high in 8, which misses, and is no better than guessing one value for all (rev-vdW-DF2 was 4.0 decades off, too high in 8, and misses). About half of those references are our estimates from the dose that saturates a face, whereas the calculation is for its best site. The 12 chances that H₂ or CH₄ reacts at a collision with a metal were 1.6 decades off, too high in 12, which passes (rev-vdW-DF2 was 1.0 decades off, too high in 10, and passes). The 43 full layers' densities were 27% off, which misses. On metals the outcome was right for 42 of 43 molecules that react on heating, and 18 of 27 that leave whole, which misses. Another 5 of its slowest cases hadn't ended. No rate was checked for a precursor of Mo, Ru or Hf, on a native oxide, or for any precursor on a layer.", "The layer is one packing in a small periodic cell, on an ideal slab, and a missing molecule repeats in every cell. A real layer has a range of gaps, and boundaries and dirt, and can spread aside to make room. A co-reactant can also change it, as by hydrolysing a silane's remaining ligands. So these numbers don't say whether a real film grows. No barrier in a layer has been checked against a measurement.", "Forty cases on layers were searched again, from another seed and with twice the effort. In r²SCAN+rVV10, 76 bound states moved by 0.06 eV on average (5% of the binding), and three were lower by 0.2 to 0.9 eV. 126 reactions' tops moved by 0.15 eV (13% of their mean distance from the gas's level): 12 were lower by 0.2 to 1.3 eV, and 14 higher by 0.2 to 1.0. So the fastest rate at 250 °C moved over a hundredfold on 17 of 75 faces. Both searches share their potentials and their rules for sites, and can miss the same path.", "Outside the rates, energies are electronic ones, extrapolated to no smearing, with no zero-point, thermal or entropy terms and no spin–orbit coupling. They hold for this slab and coverage, and the slab's size wasn't varied for this case.", "These are calculated steps on ideal slabs, and no forecast of whether or where a film grows, even where the methods agree. A rule that we built on such steps called 22 of 50 published cases of selective deposition rightly (44%), where always saying “no selectivity” gets 25.", "The SiO₂ slab isn't in its lowest form. The values here count from the slab as it was prepared, unless they say otherwise."], "doubts": ["This is one patch of 1.5 nm² of one glass, whose sites differ from each other and from other patches'. It has strained small rings, and hollows about 5 Å deep."], "on_the_full_layer": {"the_layer_alone": {"room_above_the_roomiest_site_Å": 3.6, "gap_eV": {"r²SCAN+rVV10": 3.87, "HSE06-D3(BJ)": 4.78}, "band_edges_from_the_vacuum_eV": {"r²SCAN+rVV10": {"highest_filled": -5.0, "lowest_empty": -1.13}, "HSE06-D3(BJ)": {"highest_filled": -5.66, "lowest_empty": -0.88}}, "dipole_e_Å": 0.12}, "binding": {"value": {"quantity": "adsorption energy of the whole precursor, which is negative where it binds", "eV": {"r²SCAN+rVV10": -1.13, "HSE06-D3(BJ)": -1.01, "optB88-vdW": -1.3, "rev-vdW-DF2": -0.91, "ωB97M-V": -1.25}, "agreement": "The slab's 5 methods with dispersion agree on the sign, and span 0.39 eV, or 35% of r²SCAN+rVV10's value."}, "held_by": "bonding of its Hf to an inhibitor's N", "shortest_distances_Å": {"its Hf to an inhibitor's N": 2.53}, "height_of_its_Hf_above_the_undisturbed_layer's_highest_heavy_atom_Å": 2.3, "bader_charge_of_the_bound_molecule_e": -0.05}, "reactions": [{"sort": "exchange of its OiPr with the face's O–H", "equation": "O–H* + Hf(OiPr)₄ → O–Hf(OiPr)₃* + iPrOH"}, {"sort": "an attack across the Si–O bond that anchors the inhibitor", "equation": "O–[C₄H₁₂NSi]* + Hf(OiPr)₄ → O–Hf(OiPr)₃* + [C₄H₁₂NSi]OiPr"}], "rates": {"celsius": [150, 250, 350], "gas_pressure_Pa": 10, "log10_collisions_with_a_site_per_second": [4.1, 4.1, 4.0], "the_whole_molecule": {"vibrations": "estimated", "entropy_of_adsorption_J_per_mol_K_at_250_C_and_1_bar": -248, "desorption": {"log10_prefactor_per_second_at_250_C": 20.8, "arrhenius_activation_energy_eV_at_250_C": {"r²SCAN+rVV10": 1.02, "optB88-vdW": 1.19, "HSE06-D3(BJ)": 0.9, "ωB97M-V": 1.14}, "log10_rate_constant_per_second": {"r²SCAN+rVV10": [8.6, 10.9, 12.5], "rev-vdW-DF2": [11.2, "at once", "at once"], "optB88-vdW": [6.6, 9.4, 11.2], "HSE06-D3(BJ)": [10.1, 12.1, "at once"], "ωB97M-V": [7.2, 9.8, 11.6], "spread": [4.6, null, null]}}, "log10_share_of_sites_taken_if_it_did_not_react": {"r²SCAN+rVV10": [-4.5, -6.9, -8.5], "rev-vdW-DF2": [-7.1, -9.0, -10.3], "optB88-vdW": [-2.5, -5.3, -7.2], "HSE06-D3(BJ)": [-6.0, -8.1, -9.5], "ωB97M-V": [-3.1, -5.8, -7.6], "spread": [4.6, 3.7, 3.1]}}, "reactions": [{"equation": "O–H* + Hf(OiPr)₄ → O–Hf(OiPr)₃* + iPrOH"}, {"equation": "O–[C₄H₁₂NSi]* + Hf(OiPr)₄ → O–Hf(OiPr)₃* + [C₄H₁₂NSi]OiPr, where the inhibitor's group is in square brackets", "vibrations": "estimated", "over_its_transition_state_from_the_bound_molecule": {"log10_prefactor_per_second_at_250_C": 9.4, "log10_rate_constant_per_second": {"r²SCAN+rVV10": [-11.1, -7.2, -4.6], "rev-vdW-DF2": [-13.2, -8.9, -6.0], "optB88-vdW": [-11.0, -7.1, -4.4], "HSE06-D3(BJ)": [-12.8, -8.5, -5.7], "ωB97M-V": [-8.1, -4.7, -2.5], "spread": [5.1, 4.2, 3.5]}}, "log10_rate_per_site_per_second_if_it_were_the_only_reaction": {"r²SCAN+rVV10": [-15.6, -14.1, -13.0], "rev-vdW-DF2": [-20.3, -17.9, -16.2], "optB88-vdW": [-13.5, -12.4, -11.6], "HSE06-D3(BJ)": [-18.7, -16.6, -15.2], "ωB97M-V": [-11.2, -10.5, -10.0], "spread": [9.1, 7.4, 6.2]}}]}}, "on_the_layer_with_one_molecule_missing": {"the_layer_alone": {"room_above_the_roomiest_site_Å": 5.0, "gap_eV": {"r²SCAN+rVV10": 3.87, "HSE06-D3(BJ)": 4.79}, "band_edges_from_the_vacuum_eV": {"r²SCAN+rVV10": {"highest_filled": -5.25, "lowest_empty": -1.38}, "HSE06-D3(BJ)": {"highest_filled": -5.95, "lowest_empty": -1.16}}, "dipole_e_Å": -0.1}, "binding": {"doubts": ["Some of these results are doubtful; see the notes after them."], "value": {"quantity": "adsorption energy of the whole precursor, which is negative where it binds", "eV": {"r²SCAN+rVV10": -1.13, "HSE06-D3(BJ)": -1.31, "optB88-vdW": -1.63, "rev-vdW-DF2": -1.08, "ωB97M-V": -1.32}, "agreement": "The slab's 5 methods with dispersion agree on the sign, and span 0.55 eV, or 49% of r²SCAN+rVV10's value."}, "held_by": "hydrogen bonding of its O to the face's H", "shortest_distances_Å": {"its O to the face's H": 1.67}, "height_of_its_Hf_above_the_undisturbed_layer's_highest_heavy_atom_Å": 0.1, "bader_charge_of_the_bound_molecule_e": 0.04, "notes_on_the_results": {"doubts": ["The bound precursor comes within 2.8 Å of its periodic image, so its energy includes that contact.", "The search met a form of the layer that lies 0.30 eV below the one that it was given, and its energies count from that."]}}, "reactions": [{"sort": "exchange of its OiPr with the face's O–H", "equation": "O–H* + Hf(OiPr)₄ → O–Hf(OiPr)₃* + iPrOH"}, {"sort": "an attack across the Si–O bond that anchors the inhibitor", "equation": "O–[C₄H₁₂NSi]* + Hf(OiPr)₄ → O–Hf(OiPr)₃* + [C₄H₁₂NSi]OiPr", "outcome": "DFT converged a saddle. On the way in between the inhibitors, the potential found no hump that lay above both its own top of the reaction and a level 1.1 eV under the gas.", "doubts": ["Some of these results are doubtful; see the notes after them."], "values": [{"quantity": "energy of the saddle, from the layer and the gas apart", "eV": {"r²SCAN+rVV10": 0.38, "HSE06-D3(BJ)": 0.57, "optB88-vdW": 0.09, "rev-vdW-DF2": 0.67, "ωB97M-V": 0.15}, "agreement": "The slab's 5 methods with dispersion agree on the sign, and span 0.58 eV, or 153% of r²SCAN+rVV10's value."}, {"quantity": "barrier, from the bound precursor to the saddle", "eV": {"r²SCAN+rVV10": 1.51, "HSE06-D3(BJ)": 1.89, "optB88-vdW": 1.72, "rev-vdW-DF2": 1.76, "ωB97M-V": 1.47}, "agreement": "The slab's 5 methods with dispersion span 0.42 eV, or 28% of r²SCAN+rVV10's value."}, {"quantity": "reaction energy with all the products on the surface, from the layer and the gas apart", "eV": {"r²SCAN+rVV10": -0.99, "HSE06-D3(BJ)": -0.92, "optB88-vdW": -1.36, "rev-vdW-DF2": -0.78, "ωB97M-V": -1.18}, "agreement": "The slab's 5 methods with dispersion agree on the sign, and span 0.58 eV, or 59% of r²SCAN+rVV10's value."}, {"quantity": "reaction energy with its last product in the gas, from the layer and the gas apart", "eV": {"r²SCAN+rVV10": 0.06, "HSE06-D3(BJ)": 0.0, "optB88-vdW": -0.08, "rev-vdW-DF2": 0.07, "ωB97M-V": -0.02}, "agreement": "The slab's 5 methods with dispersion disagree on the sign, and span 0.15 eV, about a value near zero."}], "states": [{"state": "the reaction's top", "energy_eV": 0.38, "lengths_Å": {"Si118–O140": 2.44, "Hf136–O99": 2.56, "Si118–O99": 1.75, "Hf136–O140": 2.05}, "height_of_its_Hf_above_the_undisturbed_layer's_highest_heavy_atom_Å": -0.8, "bonded_neighbours_Å": {"O99": "Si79 1.62, Si118 1.75, Hf136 2.56", "Si118": "N128 1.74, O99 1.75, C123 1.88, C119 1.88", "Hf136": "O151 1.93, O173 1.94, O162 1.95, O140 2.05, O99 2.56, O80 2.70", "O140": "C138 1.43, Hf136 2.05"}, "bader_charges_e": {"O99": -1.67, "Si118": 3.07, "Hf136": 2.65, "O140": -1.25}, "gap_eV": {"r²SCAN+rVV10": 3.73, "HSE06-D3(BJ)": 4.6}, "dipole_e_Å": -0.25}, {"state": "the products on the surface", "energy_eV": -0.99, "lengths_Å": {"Si118–O140": 1.71, "Hf136–O99": 2.03, "Si118–O99": 3.29, "Hf136–O140": 2.54}, "height_of_its_Hf_above_the_undisturbed_layer's_highest_heavy_atom_Å": -0.9, "bonded_neighbours_Å": {"O99": "Si79 1.60, Hf136 2.03", "Si118": "O140 1.71, N128 1.74, C119 1.86, C123 1.87", "Hf136": "O162 1.90, O173 1.94, O151 1.97, O99 2.03, O140 2.54", "O140": "C138 1.48, Si118 1.71, Hf136 2.54"}, "bader_charges_e": {"O99": -1.54, "Si118": 3.08, "Hf136": 2.65, "O140": -1.4}, "gap_eV": {"r²SCAN+rVV10": 4.45, "HSE06-D3(BJ)": 5.39}, "dipole_e_Å": 0.07}, {"state": "the surface without what leaves", "energy_eV": 0.06, "lengths_Å": {"Hf136–O99": 1.98}, "height_of_its_Hf_above_the_undisturbed_layer's_highest_heavy_atom_Å": -0.9, "bonded_neighbours_Å": {"O99": "Si79 1.60, Hf136 1.98", "Hf136": "O162 1.91, O173 1.91, O151 1.93, O99 1.98"}, "bader_charges_e": {"O99": -1.52, "Hf136": 2.64}, "gap_eV": {"r²SCAN+rVV10": 4.48, "HSE06-D3(BJ)": 5.4}, "dipole_e_Å": -0.09}], "notes_on_the_results": {"doubts": ["Its saddle wasn't followed down to the reactants and the products.", "The search met a form of the layer that lies 0.35 eV below the one that it was given, and its energies count from that."]}}], "rates": {"celsius": [150, 250, 350], "gas_pressure_Pa": 10, "log10_collisions_with_a_site_per_second": [4.1, 4.1, 4.0], "the_whole_molecule": {"vibrations": "estimated", "entropy_of_adsorption_J_per_mol_K_at_250_C_and_1_bar": -230, "desorption": {"log10_prefactor_per_second_at_250_C": 19.9, "arrhenius_activation_energy_eV_at_250_C": {"r²SCAN+rVV10": 1.02, "rev-vdW-DF2": 0.97, "optB88-vdW": 1.52, "HSE06-D3(BJ)": 1.2, "ωB97M-V": 1.21}, "log10_rate_constant_per_second": {"r²SCAN+rVV10": [7.7, 10.1, 11.6], "rev-vdW-DF2": [8.3, 10.5, 12.0], "optB88-vdW": [1.8, 5.2, 7.6], "HSE06-D3(BJ)": [5.5, 8.3, 10.1], "ωB97M-V": [5.5, 8.2, 10.1], "spread": [6.5, 5.3, 4.4]}}, "log10_share_of_sites_taken_if_it_did_not_react": {"r²SCAN+rVV10": [-3.6, -6.0, -7.6], "rev-vdW-DF2": [-4.2, -6.5, -8.0], "optB88-vdW": [0.0, -1.2, -3.6], "HSE06-D3(BJ)": [-1.5, -4.2, -6.1], "ωB97M-V": [-1.4, -4.2, -6.1], "spread": [4.2, 5.3, 4.4]}}, "reactions": [{"equation": "O–H* + Hf(OiPr)₄ → O–Hf(OiPr)₃* + iPrOH"}, {"equation": "O–[C₄H₁₂NSi]* + Hf(OiPr)₄ → O–Hf(OiPr)₃* + [C₄H₁₂NSi]OiPr, where the inhibitor's group is in square brackets", "vibrations": "estimated", "over_its_transition_state_from_the_bound_molecule": {"log10_prefactor_per_second_at_250_C": 10.4, "log10_rate_constant_per_second": {"r²SCAN+rVV10": [-7.5, -4.1, -1.7], "rev-vdW-DF2": [-10.4, -6.5, -3.8], "optB88-vdW": [-10.0, -6.1, -3.5], "HSE06-D3(BJ)": [-12.0, -7.7, -4.8], "ωB97M-V": [-7.0, -3.7, -1.4], "spread": [5.0, 4.0, 3.4]}}, "log10_rate_per_site_per_second_if_it_were_the_only_reaction": {"r²SCAN+rVV10": [-11.1, -10.1, -9.4], "rev-vdW-DF2": [-14.6, -12.9, -11.8], "optB88-vdW": [-10.0, -7.4, -7.0], "HSE06-D3(BJ)": [-13.4, -12.0, -10.9], "ωB97M-V": [-8.4, -7.9, -7.5], "spread": [6.2, 5.5, 4.8]}}]}}, "run_times": ["annealing of the layer with the learned potential PET-MAD and D3(BJ), 2 runs (135 to 152 atoms): 984 to 1,276 s each on 16 vCPUs (AMD EPYC).", "search for the precursor's poses on the layer with the learned potential PET-MAD and D3(BJ), 2 runs (180 to 197 atoms): 1,368 to 1,419 s each on 16 vCPUs (AMD EPYC).", "search for the precursor's reaction in the layer with the learned potential PET-MAD and D3(BJ), 4 runs (180 to 197 atoms): 3,530 to 6,219 s each on 16 vCPUs (AMD EPYC).", "r²SCAN+rVV10 relaxation of a molecule in the DFT code, with the learned potential PET-MAD choosing the steps (45 atoms): 133 s on 16 vCPUs (AMD EPYC).", "r²SCAN+rVV10 single point of a molecule in the DFT code, with a search for lower electronic states (45 atoms): 87 s on 16 vCPUs (AMD EPYC).", "r²SCAN+rVV10 relaxation, with the learned potential PET-MAD choosing the steps, 24 runs (135 to 197 atoms): 20 to 866 s each on 16 vCPUs (AMD EPYC, Intel Xeon).", "anneals by molecular dynamics, and relaxations with a learned potential, and not DFT, 6 runs (180 to 197 atoms): 141 to 201 s each on one shared H100.", "r²SCAN+rVV10 single point, with a search for lower electronic states, 17 runs (135 to 197 atoms): 80 to 361 s each on 16 vCPUs (AMD EPYC, Intel Xeon).", "r²SCAN+rVV10 search for a saddle in the DFT code, with the learned potential PET-MAD choosing the steps, 7 runs (180 to 197 atoms): 110 to 358 s each on 16 vCPUs (AMD EPYC, Intel Xeon).", "r²SCAN+rVV10 relaxation of a molecule in the DFT code, with the learned potential PET-MAD choosing the steps, 3 runs (12 to 29 atoms): 23 to 150 s each on 8 vCPUs (AMD EPYC, Intel Xeon).", "r²SCAN+rVV10 single point of a molecule in the DFT code, with a search for lower electronic states, 3 runs (12 to 29 atoms): 27 to 88 s each on 8 vCPUs (AMD EPYC, Intel Xeon).", "rev-vdW-DF2 single point, with a search for lower electronic states, 3 runs (135 to 152 atoms): 54 to 56 s each on 16 vCPUs (AMD EPYC).", "optB88-vdW single point, with a search for lower electronic states, 3 runs (135 to 152 atoms): 48 to 141 s each on 16 vCPUs (AMD EPYC, Intel Xeon).", "HSE06-D3(BJ) single point, with a search for lower electronic states, 2 runs (135 to 152 atoms): 16 to 24 s each on one H100.", "ωB97M-V single point, with a search for lower electronic states, 2 runs (135 to 152 atoms): 32 to 43 s each on one H100.", "rev-vdW-DF2 single point of a molecule in the DFT code, with a search for lower electronic states (45 atoms): 51 s on 16 vCPUs (AMD EPYC).", "optB88-vdW single point of a molecule in the DFT code, with a search for lower electronic states (45 atoms): 54 s on 16 vCPUs (AMD EPYC).", "HSE06-D3(BJ) single point of a molecule in the DFT code, with a search for lower electronic states (45 atoms): 15 s on one H200.", "ωB97M-V single point of a molecule in the DFT code, with a search for lower electronic states (45 atoms): 24 s on one H200.", "rev-vdW-DF2 single point of a molecule in the DFT code, with a search for lower electronic states, 3 runs (12 to 29 atoms): 20 to 103 s each on 8 vCPUs (AMD EPYC, Intel Xeon).", "optB88-vdW single point of a molecule in the DFT code, with a search for lower electronic states, 3 runs (12 to 29 atoms): 20 to 101 s each on 8 vCPUs (AMD EPYC, Intel Xeon).", "HSE06-D3(BJ) single point of a molecule in the DFT code, with a search for lower electronic states (12 atoms): 29 s on 8 vCPUs (AMD EPYC).", "ωB97M-V single point of a molecule in the DFT code, with a search for lower electronic states (12 atoms): 65 s on 8 vCPUs (AMD EPYC).", "HSE06-D3(BJ) single point of a molecule in the DFT code, with a search for lower electronic states, 2 runs (29 atoms): 39 to 60 s each on 16 vCPUs (AMD EPYC, Intel Xeon).", "ωB97M-V single point of a molecule in the DFT code, with a search for lower electronic states, 2 runs (29 atoms): 118 to 163 s each on 16 vCPUs (Intel Xeon).", "rev-vdW-DF2 single points on 7 structures in the DFT code, with a search for lower electronic states, 2 runs (180 to 197 atoms): 560 to 901 s each on 16 vCPUs (Intel Xeon).", "optB88-vdW single points on 7 structures in the DFT code, with a search for lower electronic states, 2 runs (180 to 197 atoms): 621 to 1,073 s each on 16 vCPUs (Intel Xeon).", "HSE06-D3(BJ) single points on 7 structures in the DFT code, with a search for lower electronic states, 2 runs (180 to 197 atoms): 1,441 to 3,397 s each on 16 vCPUs (AMD EPYC, Intel Xeon).", "a run of the DFT code that needed more memory, 2 runs (151 to 197 atoms): 1,955 to 7,520 s each on 16 vCPUs (Intel Xeon).", "ωB97M-V single points on 7 structures in the DFT code, with a search for lower electronic states, 2 runs (180 to 197 atoms): 6,934 to 12,721 s each on 32 vCPUs (Intel Xeon).", "r²SCAN+rVV10 force constants by finite differences in the DFT code, 12 runs (45 to 197 atoms): 152 to 3,605 s each on 16 vCPUs (AMD EPYC, Intel Xeon).", "HSE06-D3(BJ) single point, with a search for lower electronic states (135 atoms): 206 s on 16 vCPUs (AMD EPYC).", "ωB97M-V single point, with a search for lower electronic states (135 atoms): 731 s on 16 vCPUs (Intel Xeon)."]}